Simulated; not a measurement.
{"formula": "Sc4CoNi2", "space_group": "R-3m", "property": "relaxed structure and formation energy", "method": {"name": "r²SCAN", "program": "dft", "known_error": "On magnetic metals in our tests, it missed measured formation enthalpies by 0.08 eV per atom and volumes by 2% on average. Its competing phases and elements may have used one too. Put on one zero, their energies agreed within 0.13 meV per atom in nine of ten, but about one magnetic run in fifty ended in another state."}, "notes": ["A learned potential took the relaxation's first steps, and DFT finished it. No distortion of lower symmetry was looked for, except any that an order of spins or orbitals brings, so the crystal may be unstable against one.", "The hull is built from a list of measured and predicted phases of these elements, in the same method. Most of those were relaxed by a learned potential and then loosely by DFT, which in a few left the potential's cell as it was.", "In our tests the cohesive energies of 22 transition metals missed by 0.4 eV per atom on average, and a compound carries its elements' errors in proportion.", "The states at the Fermi level are averaged over about 0.1 eV.", "A label such as Sc1 counts that element's sites, in the structure's order.", "The formation energy is relative to hcp Sc (ferromagnetic in r²SCAN, unlike the real metal; the moments lower that metal by about 40 meV per Sc atom), ferromagnetic fcc Co (lower in r²SCAN than its usual form) and ferromagnetic fcc Ni.", "Our list of phases has no other structure of this formula, so none was compared.", "r²SCAN puts the magnetic metals Cr, Fe and Co too low in energy beside many of their compounds, so one that has been made can seem unstable, most of all where that element is among its competing phases. In our tests, the formation energies of CoSb, Co₂P, Zr₂Co, HfCo₂, FeGe, FeSi and Cr₃Si lay about 0.1 to 0.2 eV per atom above measured ones, but those of Pt's alloys with Cr or Fe (CrPt₃, FePt, FePt₃ and Fe₃Pt) lay about as far below.", "A non-collinear magnetic order, of which none was calculated, may be lower.", "r²SCAN can give a metal moments that are too large, or that the real one lacks, and can choose the wrong order."], "values": {"formation_energy_eV_per_atom": -0.318, "energy_above_hull_meV_per_atom": 55, "cohesive_energy_eV_per_atom": 4.62, "band_gap_eV": 0.0, "states_at_fermi_level_per_eV_per_atom": 0.5, "unenhanced_sommerfeld_coefficient_mJ_per_K2_per_mol_of_atoms": 1.17, "density_g_per_cm3": 4.86, "volume_Å3_per_atom": 17.39, "magnetic_order": "antiferromagnetic", "kind_of_order_is_decided_in_this_method": true, "net_moment_μB_per_formula_unit": 0.0, "dimensions_of_bonding": 3, "is_polar": false, "nearest_neighbours_Å": {"Sc–Ni": 2.65, "Sc–Co": 2.7}, "neighbours": {"Sc1": "1 Co at 2.70 Å, 4 Ni (3 at 2.73 and 1 at 2.80 Å) and 6 Sc (3 at 3.10 and 3 at 3.13 Å)", "Sc2": "4 Ni (1 at 2.65 and 3 at 2.67 Å), 3 Co at 2.71 Å and 6 Sc (3 at 3.10 and 3 at 3.15 Å)", "Co": "8 Sc (2 at 2.70 and 6 at 2.71 Å) and 6 Ni at 3.07 Å", "Ni": "8 Sc at 2.65 to 2.80 Å and 3 Co at 3.07 Å"}, "lowest_mixture_of_other_formulas": [{"formula": "Sc2CoNi", "space_group": "P4/mmm", "share_of_atoms": 0.571, "formation_energy_eV_per_atom": -0.401, "structure_is_from": "Alexandria"}, {"formula": "Sc2Ni", "space_group": "Pnma", "share_of_atoms": 0.429, "formation_energy_eV_per_atom": -0.337, "structure_is_by_analogy": true}], "energy_above_that_mixture_meV_per_atom": 55}, "structure": {"cell": {"a": 4.41, "c": 21.684}, "sites": [["Sc", "6c", 0, 0, 0.1247], ["Sc", "6c", 0, 0, 0.3763], ["Co", "3a", 0, 0, 0], ["Ni", "6c", 0, 0, 0.254]], "relaxed_in": "r²SCAN", "before_relaxation": {"source": "a calculated one from the Alexandria database", "space_group": "R-3m", "cell": {"a": 4.439, "c": 21.699}, "sites": [["Sc", "6c", 0, 0, 0.1243], ["Sc", "6c", 0, 0, 0.3758], ["Co", "3a", 0, 0, 0], ["Ni", "6c", 0, 0, 0.2535]]}}, "notes_on_the_results": {"notes": ["The relaxed crystal is itself among the listed phases, one from Alexandria."]}, "run_times": {"relaxation_and_ground_state": ["The learned potential PET-OMat, first guess at the structure, which DFT may not use (7 atoms): 14 s on 4 vCPUs (Intel Xeon).", "r²SCAN single point, 4 runs (7 atoms): from 10 s (108 k-points, spin-polarised) to 40 s (864 k-points, spin-polarised) on 4 vCPUs (AMD EPYC), summing to 83 s.", "r²SCAN single point, 4 runs (14 atoms, spin-polarised): from 9 s (196 k-points, light settings) to 35 s (432 k-points) on 16 vCPUs (AMD EPYC), summing to 80 s.", "r²SCAN relaxation (7 atoms, 338 k-points, spin-polarised, 5 steps): 16 s on 16 vCPUs (AMD EPYC).", "r²SCAN single point with band energies (14 atoms, 432 k-points, bands at 269 k-points, spin-polarised): 72 s on 16 vCPUs (AMD EPYC).", "Together these used 51 vCPU-minutes."]}}